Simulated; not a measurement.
{"formula": "Ba3Cu4Si4", "space_group": "C2/m", "property": "electric field gradients and quadrupole couplings", "method": {"name": "r²SCAN", "program": "dft", "known_error": "In our tests on 74 crystals, 83 quadrupole couplings of various elements lay typically 10% from the measured ones, and within 25% four times in five, though small ones can be far off."}, "notes": ["The gradients are for atoms at rest. Vzz is the tensor's principal value of largest size. A coupling is the size of eQVzz/h, for the isotope's tabulated quadrupole moment Q (Stone, IAEA, INDC(NDS)-0833, 2021). A site's number counts its element's sites in the structure's order."], "caution": "Some of these results are doubtful; see the notes after them.", "values": {"sites": {"Ba1": {"Vzz_1e21_V_per_m2": 11.3, "asymmetry": 0.7, "isotope": "137Ba", "quadrupole_coupling_size_MHz": 64.6, "highest_NQR_line_MHz": 34.8}, "Ba2": {"Vzz_1e21_V_per_m2": 7.28, "asymmetry": 0.94, "isotope": "137Ba", "quadrupole_coupling_size_MHz": 41.6, "highest_NQR_line_MHz": 23.7}, "Cu1": {"Vzz_1e21_V_per_m2": 7.22, "asymmetry": 0.05, "Vzz_axis": "at 88° to its shortest bond (to Si)", "isotope": "63Cu", "quadrupole_coupling_size_MHz": 38.4, "highest_NQR_line_MHz": 19.2}, "Cu2": {"Vzz_1e21_V_per_m2": 2.57, "asymmetry": 0.83, "Vzz_axis": "at 73° to its shortest bond (to Si)", "isotope": "63Cu", "quadrupole_coupling_size_MHz": 13.7, "highest_NQR_line_MHz": 7.58}, "Si1": {"Vzz_1e21_V_per_m2": 2.62, "asymmetry": 0.15}, "Si2": {"Vzz_1e21_V_per_m2": 0.34, "asymmetry": 0.29}}}, "structure": {"cell": {"a": 24.705, "b": 4.253, "c": 4.752, "beta": 100.56}, "sites": [["Ba", "2a", 0, 0, 0], ["Ba", "4i", 0.3499, 0, 0.8603], ["Cu", "4i", 0.0993, 0, 0.6005], ["Cu", "4i", 0.2529, 0, 0.3161], ["Si", "4i", 0.2017, 0, 0.7159], ["Si", "4i", 0.4509, 0, 0.4542]], "relaxed_in": "r²SCAN", "starting_structure": "a calculated one from the Alexandria database"}, "ground_state": {"method": "r²SCAN", "program": "dft", "energy_above_hull_meV_per_atom": 105, "magnetic_order": "none"}, "notes_on_the_results": {"notes": ["By Löwdin's projections, Cu1's d orbitals hold 9.72 electrons, and dxy + dx²−y² − (dxz + dyz)/2 − dz² is −0.04, with z along the axis of Vzz; Cu2's d orbitals hold 9.69 electrons, and dxy + dx²−y² − (dxz + dyz)/2 − dz² is −0.06, with z along the axis of Vzz. These counts move charge from anions to cations, so they compare only between sites with like neighbours, and to about 0.03 electron. A positive imbalance makes Vzz more positive, but uneven p orbitals, which aren't counted, often outweigh it.", "At Ba1, Ba2, Si1 and Si2, a coarser mesh of k-points may change the gradient by up to a quarter, or by 0.04 × 10²¹ V/m² where it is small.", "Where the asymmetry is near 1, Vzz's sign and axis say little."]}, "run_times": {"this_property": ["r²SCAN single point with electric field gradients, 2 runs (11 atoms): 10 s (392 k-points) and 13 s (800 k-points) on 16 vCPUs (AMD EPYC).", "r²SCAN single point (11 atoms, 392 k-points): 12 s on 16 vCPUs (AMD EPYC).", "Together these used 9.3 vCPU-minutes."]}}